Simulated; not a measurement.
{"material": "amorphous SiO₂/largely crystalline HfO₂ with an oxide layer of 75% Sm and 25% Ti", "family": "dipole layers between amorphous silica and largely crystalline hafnia", "design": {"dopant": "Ti", "codopant": "Sm", "share": 75}, "added_cations_1e14_per_cm2": {"Sm": 5.44, "Ti": 1.81}, "method": "Learned potentials made this structure. NEP89 quenched the two films, and PET-MAD relaxed them, and then, with every mass set to 25 u, melted the middle of the stack at 5000 K, held it at 3200 K for 4.5 ps, cooled it to 1400 K in 9 ps and then to 100 K, and relaxed it. r²SCAN in our DFT code at 500 eV (PAW, Γ point, dipole correction) then relaxed it for up to 12 steps, towards 0.12 eV/Å. Atoms tagged 0 stayed where the potentials put them, and those tagged 2 moved as one body. The undoped stacks' and crystalline oxides' values were calculated beforehand in our DFT code, with the same PAW files. A threshold shift is the vacuum step of a blank, which is the same stack with a layer of HfO₂, less this stack's. The learned potential is poor for open 4f shells, so it melted Y in place of Sm, and only the DFT relaxation tells the two apart. There Sm is trivalent, with its 4f electrons held in the core, so their levels are left out of the gap.", "check_against_measurements": "This method missed its check: for six elements, differences between mean shifts were 0.32 V off, where 0.25 was allowed and predicting no change gives 0.44. That supports a large change's direction, and not its size. The other quantities are unchecked. No measured shift was compared for Sm. Measured with Ti alone, in other stacks: about +0.25 V for 1 nm of its oxide (Maeng et al., Applied Physics Letters 96, 082905, 2010).", "limits": "There is no silicon channel, gate metal or fixed charge, and the layer was put at the interface by hand. The potentials have no explicit long-range electrostatics. PET-MAD's energies favour large dipoles more than r²SCAN's do, so it probably exaggerates differences between layers. The slab's free faces can set its gap. The melt's height is fixed by an assumed volume for each oxide, which the added thickness mostly repeats.", "note": "This is one small glass. Its step scatters from glass to glass by 0.6 to 1.2 V, depending on the layer, so only the mean of many is a prediction. A state's shares are as our DFT code divides it among the atoms, and another division would give other shares.", "caution": "Some of these results are doubtful; see the notes after them.", "zero_of_the_shifts": "The blank only adds HfO₂ to HfO₂, which should shift nothing, yet its vacuum step lies 0.26 ± 0.05 V from that of the stack with no layer, for an unknown cause. So the zero of these shifts is unsure by about that much, and those from the blank were mostly more negative than the measured ones.", "threshold_shift_of_all_cells_V": {"mean": -0.375, "standard_error": 0.073, "cells": 128, "mean_from_the_stack_with_no_layer": -0.11}, "r2SCAN": {"vacuum_step_hafnia_less_silica_eV": -0.523, "slab_gap_eV": 3.679, "highest_filled_state_shares": {"O": 0.96, "Si": 0.0, "Hf": 0.04, "Sm": 0.0, "Ti": 0.0}, "lowest_empty_state_shares": {"O": 0.24, "Si": 0.01, "Hf": 0.05, "Sm": 0.03, "Ti": 0.67}, "threshold_shift_V": -1.339, "largest_force_left_eV_per_angstrom": 0.574, "dopants": {"Sm": {"effective_coordination_number": 5.92, "oxygen_bond_angstrom": 2.354, "share_of_its_oxygens_on_Si": 0.35, "share_of_its_oxygens_on_Hf": 0.65}, "Ti": {"effective_coordination_number": 3.83, "oxygen_bond_angstrom": 1.827, "share_of_its_oxygens_on_Si": 0.25, "share_of_its_oxygens_on_Hf": 0.62}}, "Si_O_Si_bridges": 44, "oxygens_on_one_Si": 8, "O_O_bonds": 0}, "structure_from_the_learned_potentials": {"cell_angstrom": [10.5, 10.5, 29.0], "elements": "O O O O Si O Si O O O O O Si O O Si Si Si O Si Si O O O Si O Si O O Si O O O Si O O O O O Si Si O O Si O O O O O Si Si O O O O O O Si Si O Si O O O Si Si O O Si O O Si O Hf Hf O O O O O O O O O O O O Hf O O Hf Hf O O O Hf Hf O O Hf O Hf Hf O Hf Hf Hf Hf O O Hf O Hf O O O O O O O O O O Hf O O O O Hf Hf Hf Hf O O O O Hf O Hf O O Hf O O Sm Ti O O O Sm O Sm O Sm Ti O O O O O O O Sm O Sm", "tags": "010011110010000101000110111100010010000011101100100010111111000110101101212112222211122112221222111211121121112222121111211121222112122222212111111111111111111111111", "positions_angstrom": [[7.958, 3.794, 7.548], [6.056, 8.546, 10.046], [5.118, 6.359, 5.248], [9.864, 5.05, 5.997], [2.898, 9.742, 9.406], [0.737, 2.843, 9.629], [3.003, 4.605, 10.862], [9.8, 7.854, 12.977], [9.252, 0.925, 7.7], [0.346, 1.408, 5.567], [4.49, 4.392, 11.444], [6.62, 9.999, 7.562], [1.799, 3.466, 8.511], [5.679, 4.941, 7.337], [5.818, 0.955, 5.389], [0.739, 7.728, 13.787], [1.825, 1.175, 6.244], [6.151, 8.677, 11.688], [1.164, 7.209, 6.455], [4.845, 2.131, 5.94], [5.746, 4.946, 5.704], [6.376, 3.823, 9.626], [5.839, 1.956, 11.294], [1.703, 10.051, 6.25], [1.638, 2.703, 12.904], [7.201, 7.523, 12.302], [8.743, 6.912, 12.189], [8.666, 5.612, 13.144], [5.318, 7.782, 7.578], [0.31, 5.913, 7.029], [3.46, 8.271, 5.903], [2.86, 2.352, 13.886], [8.858, 8.914, 8.729], [5.643, 9.071, 8.511], [2.963, 8.794, 10.702], [2.117, 8.838, 8.328], [7.311, 4.863, 5.24], [4.976, 3.59, 5.188], [1.847, 2.175, 7.532], [2.095, 8.552, 6.73], [9.662, 7.566, 9.342], [9.809, 0.666, 16.075], [7.635, 0.598, 9.807], [9.296, 1.217, 6.07], [0.76, 8.989, 14.79], [3.078, 3.88, 9.394], [4.357, 10.012, 8.829], [9.771, 6.56, 8.055], [8.867, 6.816, 10.57], [6.4, 3.652, 8.021], [5.002, 7.804, 5.978], [8.697, 2.614, 5.494], [0.582, 7.802, 10.126], [8.28, 0.032, 5.521], [10.2, 0.341, 10.031], [8.348, 1.75, 12.124], [2.621, 6.154, 10.613], [8.954, 0.055, 9.032], [7.187, 1.012, 11.327], [4.69, 5.236, 15.12], [6.719, 10.214, 5.925], [3.318, 1.574, 5.666], [5.481, 2.404, 7.45], [1.189, 1.506, 11.893], [0.914, 1.369, 10.316], [8.514, 4.124, 6.052], [2.242, 0.659, 9.708], [6.064, 8.851, 5.3], [5.88, 3.58, 11.156], [6.75, 4.206, 12.361], [1.253, 4.799, 7.762], [1.948, 7.573, 10.989], [6.234, 2.419, 21.988], [1.994, 9.299, 19.71], [7.699, 2.417, 23.381], [9.517, 3.964, 15.957], [3.721, 9.244, 18.682], [0.981, 5.92, 21.992], [0.981, 9.424, 21.988], [0.984, 2.423, 21.998], [8.957, 9.433, 21.791], [3.745, 7.673, 23.747], [7.919, 1.978, 17.776], [6.746, 10.123, 12.061], [2.289, 4.496, 19.548], [6.551, 4.165, 23.81], [3.708, 9.434, 21.792], [9.17, 2.438, 19.561], [2.582, 0.871, 19.246], [3.743, 4.171, 23.758], [5.121, 7.668, 22.282], [7.704, 5.916, 23.38], [7.514, 5.68, 15.776], [1.306, 7.672, 23.8], [8.959, 2.42, 21.799], [5.115, 0.67, 22.28], [5.788, 2.721, 19.193], [9.358, 6.157, 18.319], [4.375, 10.383, 15.357], [10.365, 0.673, 22.283], [0.386, 2.609, 18.226], [3.856, 5.957, 19.687], [5.87, 9.327, 19.361], [6.556, 7.668, 23.806], [9.024, 8.153, 18.737], [6.027, 6.418, 17.003], [7.704, 9.421, 23.377], [3.825, 0.306, 17.341], [0.012, 1.016, 20.218], [10.377, 7.668, 20.166], [2.453, 5.92, 23.377], [6.231, 9.419, 21.992], [2.452, 2.421, 23.386], [8.991, 4.172, 23.754], [10.34, 4.033, 20.183], [1.299, 0.67, 23.809], [1.225, 6.097, 17.394], [2.27, 7.227, 19.773], [0.653, 9.263, 18.254], [7.49, 3.376, 19.81], [8.99, 0.669, 23.755], [6.962, 7.587, 18.303], [4.874, 4.191, 20.129], [7.655, 3.629, 16.589], [6.548, 0.67, 23.806], [5.094, 7.569, 20.182], [3.741, 0.673, 23.754], [1.303, 4.174, 23.812], [10.368, 7.673, 22.278], [1.628, 2.5, 19.786], [2.729, 5.929, 16.048], [10.367, 4.169, 22.286], [5.931, 7.768, 15.366], [8.958, 5.922, 21.794], [8.995, 7.674, 23.748], [3.711, 5.918, 21.794], [2.452, 9.424, 23.376], [3.708, 2.425, 21.8], [5.116, 4.166, 22.285], [1.932, 0.514, 16.494], [6.232, 5.916, 21.995], [0.655, 5.863, 19.351], [5.773, 10.056, 17.507], [5.508, 0.774, 20.016], [9.75, 6.196, 16.154], [0.472, 9.848, 16.387], [6.175, 4.436, 17.669], [9.22, 8.561, 16.751], [4.65, 2.138, 17.425], [7.8, 10.44, 16.883], [2.52, 3.938, 16.098], [0.808, 2.537, 16.015], [4.08, 6.267, 17.644], [6.33, 5.938, 13.805], [4.541, 8.74, 14.604], [0.318, 2.999, 13.813], [1.797, 7.652, 12.587], [6.868, 2.912, 14.983], [0.935, 6.392, 14.724], [1.975, 4.001, 11.947], [4.939, 8.357, 12.741], [3.229, 7.751, 15.217], [8.635, 3.357, 13.421], [7.924, 9.837, 19.018], [4.366, 3.041, 15.275]]}, "structure_after_r2SCAN": {"cell_angstrom": [10.5, 10.5, 29.0], "elements": "O O O O Si O Si O O O O O Si O O Si Si Si O Si Si O O O Si O Si O O Si O O O Si O O O O O Si Si O O Si O O O O O Si Si O O O O O O Si Si O Si O O O Si Si O O Si O O Si O Hf Hf O O O O O O O O O O O O Hf O O Hf Hf O O O Hf Hf O O Hf O Hf Hf O Hf Hf Hf Hf O O Hf O Hf O O O O O O O O O O Hf O O O O Hf Hf Hf Hf O O O O Hf O Hf O O Hf O O Sm Ti O O O Sm O Sm O Sm Ti O O O O O O O Sm O Sm", "tags": "010011110010000101000110111100010010000011101100100010111111000110101101212112222211122112221222111211121121112222121111211121222112122222212111111111111111111111111", "positions_angstrom": [[7.958, 3.794, 7.548], [6.058, 8.486, 9.984], [5.118, 6.359, 5.248], [9.864, 5.05, 5.997], [2.884, 9.783, 9.378], [0.702, 2.861, 9.588], [2.983, 4.687, 10.801], [9.855, 7.796, 12.696], [9.252, 0.925, 7.7], [0.346, 1.408, 5.567], [4.48, 4.529, 11.396], [6.62, 9.999, 7.562], [1.799, 3.466, 8.511], [5.679, 4.941, 7.337], [5.818, 0.955, 5.389], [0.683, 7.569, 13.626], [1.825, 1.175, 6.244], [6.027, 8.649, 11.608], [1.164, 7.209, 6.455], [4.845, 2.131, 5.94], [5.746, 4.946, 5.704], [6.377, 3.867, 9.606], [5.697, 1.98, 11.162], [1.703, 10.051, 6.25], [1.54, 2.784, 12.791], [7.235, 7.703, 12.211], [8.67, 6.915, 12.091], [8.482, 5.717, 13.151], [5.318, 7.782, 7.578], [0.31, 5.913, 7.029], [3.46, 8.271, 5.903], [2.707, 2.413, 13.806], [8.858, 8.914, 8.729], [5.643, 9.071, 8.511], [2.924, 8.88, 10.694], [2.117, 8.838, 8.328], [7.311, 4.863, 5.24], [4.976, 3.59, 5.188], [1.847, 2.175, 7.532], [2.095, 8.552, 6.73], [9.63, 7.555, 9.334], [9.48, 0.541, 15.625], [7.569, 0.541, 9.819], [9.296, 1.217, 6.07], [0.356, 8.532, 14.845], [3.087, 3.892, 9.371], [4.357, 10.012, 8.829], [9.771, 6.56, 8.055], [8.8, 6.733, 10.48], [6.4, 3.652, 8.021], [5.002, 7.804, 5.978], [8.697, 2.614, 5.494], [0.542, 7.822, 10.119], [8.28, 0.032, 5.521], [10.154, 0.36, 10.024], [8.148, 1.588, 12.198], [2.614, 6.232, 10.529], [8.911, 0.053, 9.034], [7.004, 0.981, 11.303], [4.325, 5.369, 14.922], [6.719, 10.214, 5.925], [3.318, 1.574, 5.666], [5.481, 2.404, 7.45], [1.175, 1.527, 11.824], [0.876, 1.382, 10.265], [8.514, 4.124, 6.052], [2.201, 0.692, 9.625], [6.064, 8.851, 5.3], [5.803, 3.592, 11.088], [6.68, 4.155, 12.297], [1.253, 4.799, 7.762], [1.93, 7.637, 10.949], [5.616, 2.402, 21.69], [1.492, 9.332, 19.475], [7.081, 2.4, 23.082], [9.157, 3.921, 15.742], [3.2, 9.216, 18.442], [0.363, 5.903, 21.693], [0.364, 9.407, 21.689], [0.366, 2.406, 21.699], [8.339, 9.416, 21.492], [3.127, 7.656, 23.448], [7.9, 1.778, 17.448], [6.327, 10.167, 12.003], [1.74, 4.499, 19.306], [5.933, 4.148, 23.512], [3.09, 9.417, 21.493], [8.764, 2.299, 19.24], [2.105, 0.886, 19.01], [3.126, 4.154, 23.459], [4.503, 7.651, 21.983], [7.086, 5.9, 23.081], [7.072, 5.562, 15.546], [0.688, 7.655, 23.501], [8.342, 2.404, 21.5], [4.497, 0.653, 21.982], [5.184, 2.693, 18.971], [8.807, 6.004, 17.929], [4.077, 10.371, 15.074], [9.747, 0.656, 21.984], [-0.017, 2.566, 18.026], [3.265, 5.996, 19.406], [5.37, 9.281, 19.112], [5.939, 7.651, 23.508], [8.329, 8.007, 18.426], [5.513, 6.316, 16.666], [7.086, 9.404, 23.078], [3.385, 0.195, 17.08], [-0.457, 0.919, 19.949], [9.698, 7.557, 19.846], [1.836, 5.903, 23.078], [5.613, 9.402, 21.693], [1.834, 2.404, 23.087], [8.373, 4.155, 23.455], [9.778, 4.0, 19.891], [0.682, 0.653, 23.511], [0.75, 6.09, 17.106], [1.67, 7.242, 19.5], [0.195, 9.298, 18.013], [7.026, 3.339, 19.073], [8.373, 0.652, 23.457], [6.37, 7.422, 18.094], [4.336, 4.209, 19.845], [7.381, 3.626, 16.686], [5.93, 0.653, 23.507], [4.515, 7.558, 19.924], [3.124, 0.656, 23.455], [0.685, 4.157, 23.513], [9.751, 7.656, 21.98], [1.192, 2.515, 19.611], [2.324, 5.874, 15.841], [9.75, 4.152, 21.987], [5.638, 7.839, 15.175], [8.34, 5.906, 21.496], [8.378, 7.657, 23.449], [3.093, 5.901, 21.496], [1.834, 9.408, 23.077], [3.09, 2.408, 21.501], [4.498, 4.149, 21.987], [1.557, 0.346, 16.174], [5.614, 5.899, 21.696], [0.072, 5.828, 19.032], [5.281, 9.959, 17.259], [4.966, 0.744, 19.766], [9.343, 6.288, 15.711], [0.058, 9.755, 16.186], [5.524, 4.286, 17.223], [8.672, 8.524, 16.508], [4.171, 2.019, 17.308], [7.31, 10.436, 16.393], [2.276, 3.922, 16.062], [0.546, 2.486, 15.819], [3.617, 6.282, 17.427], [5.988, 6.044, 13.49], [4.21, 8.718, 14.394], [0.176, 3.102, 13.599], [1.846, 7.749, 12.557], [6.666, 2.651, 15.127], [0.828, 6.116, 14.335], [1.936, 4.069, 11.838], [4.837, 8.062, 12.559], [2.921, 7.788, 15.109], [8.409, 3.309, 13.53], [7.367, 9.73, 18.748], [4.265, 3.087, 15.248]]}, "notes_on_the_results": {"known_limit": "Where our DFT code holds a lanthanide's 4f shell in the core, it uses pslibrary's PAW files with an added f projector. That projector was set by agreement with VASP, so a repeat in VASP isn't wholly independent. "}, "run_times": ["melt and quench of 2 cells with the learned potential PET-MAD, 64 runs (165 atoms): 2,816 to 5,030 s each on 4 vCPUs (AMD EPYC, Intel Xeon).", "r²SCAN relaxation in our DFT code, 128 runs (165 atoms): 167 to 1,316 s each on 16 vCPUs (AMD EPYC, Intel Xeon).", "HSE06 single point in our DFT code, 4 runs (165 atoms): 504 to 948 s each on 16 vCPUs (AMD EPYC, Intel Xeon)."]}